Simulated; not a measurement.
{"formula": "YMn6Ge6", "space_group": "P6/mmm", "property": "plasma frequency and Fermi velocity", "method": {"name": "r²SCAN", "program": "The DFT code and BoltzTraP2 26.3.1", "known_error": "In our tests on 28 metals, its plasma frequencies missed the measured ones by 13% in the median and were mostly too high, most of all in the magnets Fe and FeSn, at 1.7 and 2.6 times the measured."}, "notes": ["BoltzTraP2 interpolated the bands from 325 irreducible k-points. The sums over the Fermi surface are at 300 K, without spin–orbit coupling. The plasma frequency is Drude's, unscreened. All electrons are taken to have one mean free path λ, which isn't calculated. Correlations that make electrons heavier are left out.", "These are the figures of the magnetic order that is given, and can change much with that order.", "The remaining notes are on the crystal's structure and ground state.", "r²SCAN can give a metal moments that are too large, or that the real one lacks, and can choose the wrong order."], "values": {"plasma_frequency_eV": 2.05, "rms_fermi_velocity_1e5_m_per_s": 3.19, "resistivity_times_mean_free_path_1e-16_ohm_m2": 38.9, "lowest_plasma_frequency_eV": 1.24, "highest_plasma_frequency_eV": 2.36, "resistivity_times_mean_free_path_along_best_axis_1e-16_ohm_m2": 30.2, "resistivity_times_mean_free_path_along_worst_axis_1e-16_ohm_m2": 92.2}, "structure": {"cell": {"a": 5.183, "c": 8.145}, "sites": [["Y", "1a", 0, 0, 0], ["Mn", "6i", 0.5, 0, 0.2517], ["Ge", "2c", "1/3", "2/3", 0], ["Ge", "2d", "1/3", "2/3", 0.5], ["Ge", "2e", 0, 0, 0.3448]], "relaxed_in": "r²SCAN", "starting_structure": "a calculated one from the Materials Project"}, "ground_state": {"method": "r²SCAN", "program": "dft", "energy_above_hull_meV_per_atom": 36, "magnetic_order": "antiferromagnetic"}, "notes_on_the_results": {"notes": ["The plasma frequency is 2.36 eV in the ab plane and 1.24 along c, with a root mean square of 2.05.", "The resistivity times λ is 30.2 × 10⁻¹⁶ Ω m² in the ab plane and 92.2 along c, with a harmonic mean of 38.9."]}, "run_times": {"this_property": ["r²SCAN single point with band energies, 7 runs (26 atoms, 300 k-points, spin-polarised): from 34 s (bands at 24 k-points) to 3.0 min (bands at 320 k-points) on 16 vCPUs, summing to 14 min.", "BoltzTraP2, band interpolation and Boltzmann transport, 4 runs (26 atoms): from 3 s (20 bands, 24 irreducible k-points) to 5 s (18 bands, 325 irreducible k-points) on 4 vCPUs (AMD EPYC), summing to 14 s.", "Together these used 3.6 vCPU-hours."]}}